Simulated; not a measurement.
{"formula": "RbEuP4O12", "space_group": "P2_1/c", "property": "band gap and magnetic moments under pressure", "method": {"name": "r²SCAN, from cells of slightly less and more volume with the shape and atoms relaxed, at 0 K", "program": "dft", "known_error": "In our tests of r²SCAN on nine mostly stiff crystals without moments, the gap's dE/d ln V was on average 1.0 eV from the measured one and its dE/dP 7 meV per GPa, though a soft crystal's error per GPa can be many times that, and those tests say nothing of a magnet's slopes."}, "notes": ["The remaining notes are on the crystal's structure and ground state.", "r²SCAN puts Eu's filled 4f levels too high, which narrows the gap of a compound of divalent Eu or closes it, and its volume can be 5% too small. It also binds trivalent Eu too weakly, by about 0.6 eV for each Eu atom beyond its usual error, in our test against measurement.", "Beside the open 4f shell of trivalent Ce, Eu or Yb, the gap in r²SCAN usually opens at the 4f levels, and was 4 to 8 times too narrow in our tests on five oxides.", "r²SCAN can choose the wrong magnetic order, or give one to a crystal that really has none."], "caution": "Some of these results are doubtful; see the notes after them.", "structure": {"cell": {"a": 10.435, "b": 8.991, "c": 12.853, "beta": 124.84}, "sites": [["Rb", "4e", 0.241, 0.0654, 0.044], ["Eu", "4e", 0.316, 0.7264, 0.8156], ["P", "4e", 0.0241, 0.0261, 0.275], ["P", "4e", 0.1983, 0.6054, 0.0212], ["P", "4e", 0.3212, 0.1726, 0.362], ["P", "4e", 0.3843, 0.0943, 0.7397], ["O", "4e", 0.0389, 0.546, 0.8963], ["O", "4e", 0.0676, 0.5838, 0.713], ["O", "4e", 0.1333, 0.5948, 0.3053], ["O", "4e", 0.1531, 0.1562, 0.3385], ["O", "4e", 0.1625, 0.7084, 0.0922], ["O", "4e", 0.2628, 0.0508, 0.5946], ["O", "4e", 0.2749, 0.2081, 0.7522], ["O", "4e", 0.3017, 0.6586, 0.9841], ["O", "4e", 0.3656, 0.0326, 0.3282], ["O", "4e", 0.422, 0.5373, 0.3229], ["O", "4e", 0.4248, 0.2427, 0.4886], ["O", "4e", 0.4837, 0.6788, 0.7455]], "relaxed_in": "r²SCAN", "starting_structure": "a calculated one from the Materials Project"}, "values": {"gap_slope_with_pressure_meV_per_GPa": null, "gap_slope_with_log_volume_eV": null, "least_direct_gap_slope_with_log_volume_eV": null, "log_moment_slope_with_log_volume": 0.1, "hydrostatic_bulk_modulus_GPa": 55.7}, "ground_state": {"method": "r²SCAN", "program": "dft", "energy_above_hull_meV_per_atom": 0, "band_gap_eV": 0.77, "magnetic_order": "ferromagnetic", "kind_of_order_is_decided_in_this_method": false}, "notes_on_the_results": {"notes": ["With 2% less and more volume (steps of 0.02 in ln V), and the shape and atoms relaxed, in the same magnetic order, the pressure changes by +1.17 and −1.05 GPa, which is a bulk modulus of 55.7 GPa. Each 1% of volume changes a by 0.41%, b by 0.30% and c by 0.18%, and the angles too.", "The r²SCAN gap changes by +46 meV when squeezed and by −59 meV when stretched. Those make no single slope. The squeezed side alone gives a dE/d ln V of −2.32 eV and the stretched side −2.93, and neither counts as a result.", "The least direct gap changes by +44 meV when squeezed and by −56 meV when stretched. Those make no single slope. The squeezed side alone gives a dE/d ln V of −2.19 eV and the stretched side −2.78, and neither counts as a result.", "The integral of the spin density's size, which is 0.34 μB per atom, changes by −0.17% when squeezed and by +0.21% when stretched, so d ln m/d ln V is 0.10. The net moment doesn't change.", "The remaining notes are on the crystal's structure and ground state.", "Its Eu has a moment of about 6 μB, which marks it as trivalent, or nearly so. The real trivalent ion has no moment in its ground state, since its orbital moment, which is left out here, cancels its spin. r²SCAN also puts its one empty majority-spin 4f level at or just above the Fermi level, which closes any real gap or makes it far too narrow.", "The magnetic order is undecided, since the lowest states are too close to rank with confidence."]}, "run_times": {"this_property": ["r²SCAN relaxation in a fixed cell, 7 runs (72 atoms, 48 k-points, spin-polarised): from 4.2 min (4 steps) to 9.5 min (8 steps) on 16 vCPUs (Intel Xeon), summing to 46 min.", "r²SCAN single point with band energies, 3 runs (72 atoms, 48 k-points, bands at 35 k-points, spin-polarised): 2.7 to 4.2 min each on 16 vCPUs, summing to 11 min.", "Together these used 15 vCPU-hours."]}}